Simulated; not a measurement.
{"formula": "KCuNpCl6", "space_group": "P-31c", "property": "Bader charges", "method": {"name": "r²SCAN+U+rVV10 (U = 3 eV on Cu), with Bader's analysis of the density", "program": "our DFT code", "known_error": "In our tests on over 100 crystals, our DFT code's and VASP's mean charges of an element differed by 0.01 e in the median, and by about 0.3 e at most, in perchlorates, where our DFT code's match a calculation with all the electrons."}, "notes": ["A Bader charge is not an oxidation state: in a salt it's usually smaller, and in an alloy it also counts how the atoms share the space.", "Our own script averages the atoms' charges, and gives any maximum of the density on a bond between two like atoms of a non-metal or metalloid to those atoms.", "The values leave out spin–orbit coupling.", "The remaining notes are on the crystal's structure and ground state.", "A partly filled 5f shell has several states in r²SCAN, and a calculation can end in one that is up to 0.1 eV per atom above the lowest, with another gap and another ranking of the magnetic orders.", "The ground state's moments on neptunium are the spins alone, without the orbital moments that spin–orbit coupling brings. The real moments on neptunium, and their order, may be quite different, or they may vanish.", "r²SCAN puts the filled 5f levels of neptunium too high and the empty ones too low, so the real gap may be much wider than r²SCAN's, as it was by 1.5 to 2 eV in our tests of three dioxides.", "r²SCAN+U+rVV10 can choose the wrong magnetic order, or give one to a crystal that really has none."], "caution": "The crystal's structure or ground state is in some doubt; see the notes after the results.", "structure": {"cell": {"a": 6.533, "c": 13.903}, "sites": [["K", "2b", 0, 0, 0], ["Cu", "2c", "1/3", "2/3", 0.25], ["Np", "2d", "2/3", "1/3", 0.25], ["Cl", "12i", 0.0086, 0.3634, 0.1421]], "relaxed_in": "r²SCAN+U+rVV10 (U = 3 eV on Cu)", "starting_structure": "a calculated one from the Alexandria database"}, "values": {"mean_charges_e": {"K": 0.87, "Cu": 0.7, "Np": 2.33, "Cl": -0.65}, "mean_basin_volumes_Å3": {"K": 21.5, "Cu": 12.4, "Np": 18.3, "Cl": 32.7}}, "ground_state": {"method": "r²SCAN+U+rVV10", "program": "our DFT code", "energy_above_hull_meV_per_atom": 36, "magnetic_order": "ferromagnetic", "kind_of_order_is_decided_in_this_method": false}, "notes_on_the_results": {"notes": ["The basins leave out 3% of the cell, where the density is under 0.001 electrons per bohr³.", "The remaining notes are on the crystal's structure and ground state.", "The magnetic order is undecided, since the lowest states are too close to rank with confidence."]}, "run_times": {"this_property": ["Our DFT code, r²SCAN+U+rVV10 single point with Bader charges (18 atoms, 108 k-points, spin-polarised): 2.4 min on 16 vCPUs (Intel Xeon)."]}}